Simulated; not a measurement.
{"material": "amorphous Hf₈₄Al₁₆ oxide", "nominal_atomic_percent": {"Al": 5.48, "Hf": 28.77, "O": 65.75}, "how_its_cells_were_made": "The learned potential PET-MAD-S 1.6 cooled 6 melts of about 101 atoms (starting temperature 4200 to 4500 K) at 93 to 99 K/ps, with its pressure corrected to DFT's, to 45% of their starting temperature, and then to 300 K in a few ps. VASP, in r²SCAN+rVV10 without spin, then relaxed each glass's atoms and volume at 0 K. Springs kept the hot anions from pairing. So fast a quench leaves more disorder than a real glass has, and the composition may really crystallise or unmix.", "cell": "Number 2 of 6. One cell's values scatter about the glass's.", "atoms_in_the_cell": {"Al": 6, "Hf": 29, "O": 67}, "structure": {"method": "A learned potential's quench, last relaxed in r²SCAN+rVV10 by our DFT code.", "cubic_cell_side_angstrom": 10.634, "positions_angstrom": {"Al": [[10.2, 5.31, 10.56], [4.41, 4.19, 8.78], [0.51, 7.01, 2.35], [2.29, 2.13, 4.56], [4.84, 2.47, 6.7], [5.33, 4.88, 0.68]], "Hf": [[0.03, 0.62, 6.72], [6.03, 2.47, 3.24], [3.25, 4.31, 2.61], [10.07, 5.64, 7.41], [5.58, 0.78, 9.17], [1.85, 6.46, 5.08], [7.08, 4.44, 5.9], [0.6, 2.62, 1.47], [2.96, 9.52, 4.59], [2.27, 6.16, 10.12], [8.39, 9.05, 8.6], [3.46, 7.62, 2.08], [8.84, 2.83, 9.0], [4.6, 8.29, 9.07], [10.32, 3.97, 4.6], [7.98, 7.81, 1.41], [1.52, 8.63, 7.53], [7.6, 1.12, 5.91], [8.18, 4.7, 2.01], [0.34, 9.69, 0.62], [8.27, 0.99, 0.94], [3.47, 1.05, 1.97], [7.23, 5.83, 9.25], [5.99, 6.6, 3.61], [8.23, 7.73, 5.69], [2.52, 0.65, 9.45], [9.04, 9.92, 3.58], [1.78, 3.32, 7.35], [5.78, 9.75, 3.21]], "O": [[0.27, 6.27, 9.29], [6.56, 6.39, 5.55], [9.03, 5.5, 5.61], [1.34, 7.93, 0.85], [1.7, 10.23, 6.21], [7.58, 2.66, 1.86], [9.23, 10.01, 10.29], [2.71, 4.76, 8.32], [1.85, 7.92, 3.49], [6.74, 4.49, 3.66], [0.71, 2.31, 5.64], [0.83, 4.21, 0.27], [3.81, 4.93, 10.43], [9.78, 3.67, 2.65], [1.44, 3.33, 3.47], [6.0, 8.04, 1.96], [7.69, 9.87, 1.85], [4.16, 0.79, 0.01], [1.23, 1.57, 8.24], [0.96, 4.78, 6.1], [3.9, 2.44, 3.57], [5.07, 3.53, 1.76], [2.58, 2.78, 1.32], [4.65, 5.87, 2.2], [8.55, 7.12, 7.72], [9.47, 0.46, 5.16], [3.27, 5.28, 4.4], [6.35, 9.56, 9.28], [9.9, 8.55, 2.14], [5.51, 0.84, 2.13], [7.69, 9.49, 6.73], [3.18, 2.49, 6.07], [7.25, 8.68, 4.17], [3.85, 10.12, 8.43], [0.54, 7.13, 6.68], [10.21, 9.48, 7.69], [8.68, 4.49, 10.34], [6.86, 5.83, 0.78], [3.65, 9.65, 2.33], [7.29, 1.59, 9.86], [6.07, 2.6, 5.32], [2.13, 0.6, 3.67], [3.94, 7.6, 0.14], [6.02, 1.21, 7.28], [7.25, 0.65, 3.96], [1.59, 0.67, 0.74], [9.75, 8.5, 4.77], [8.02, 4.5, 7.84], [9.79, 2.08, 10.62], [2.16, 5.92, 1.73], [4.68, 10.44, 4.77], [8.11, 7.56, 10.07], [8.9, 1.37, 7.59], [10.48, 3.76, 8.17], [0.35, 5.89, 3.81], [4.5, 7.97, 3.92], [7.96, 6.52, 3.01], [2.84, 8.02, 6.0], [9.73, 6.17, 1.36], [5.35, 4.14, 7.15], [2.78, 7.44, 8.6], [5.71, 6.81, 8.5], [4.02, 2.36, 8.53], [5.98, 4.26, 9.7], [9.98, 0.6, 2.11], [1.4, 9.64, 9.45], [8.55, 3.01, 5.38]]}}, "density": {"method": "The volume that VASP's r²SCAN+rVV10 gave after the learned potential's quench.", "known_error": "It was 4% from the measured density (root mean square) in 45 oxide glasses and dense films.", "g_per_cm3": 8.85}, "thermal_conductivity": {"method": "Calculated by the harmonic theory of Allen and Feldman, in r²SCAN+rVV10 without spin, by our plane-wave PAW DFT code. That relaxed the cell's atoms again at its volume, to 0.003 eV/Å, and found its force constants by perturbation theory, at 500 eV and Γ. They were interpolated to 4×4×4 wavevectors, with the long-ranged forces of the Born charges. A mode's diffusivity sums its couplings to the others by the heat flux, and we gave that sum's delta function a Gaussian's standard deviation of 1.2 meV, which is four spacings of the lower half of the modes. The modes have Bose–Einstein statistics, and the structure is frozen at every temperature. Anharmonicity, the long free paths of sound waves, any electrons' heat and a film's interfaces are left out.", "known_error": "It usually reads low, and it failed its check on films. For about 55 bulk oxide glasses at room temperature, it gave a median 0.8 of the measured value, and 0.65 to 1.1 for eight in ten. About a quarter of those were measured as diffusivities, which we multiplied by our own heat capacities. For 19 oxide and nitride films the median was 0.8 too, but that range was 0.5 to 1.6, and it predicted the changes between one laboratory's films no better than assuming none. In–Zn and In–Ga–Zn oxides read 0.45 to 0.75, and no oxide of Hf or Zr could be checked. Other temperatures are nearly unchecked, and the cold values can be much lower still, as Si₃N₄'s was at 100 K.", "at_300_k_w_per_m_k": 0.846, "along_x_y_and_z_at_300_k_w_per_m_k": [0.811, 0.88, 0.846], "by_temperature_w_per_m_k": {"100 K": 0.385, "150 K": 0.548, "200 K": 0.678, "250 K": 0.775, "300 K": 0.846, "400 K": 0.935, "500 K": 0.985, "600 K": 1.01}}, "dielectric_response": {"method": "Perturbation theory in r²SCAN+rVV10 by our DFT code, on a shifted 2×2×2 mesh, with the ions' part from the harmonic modes at Γ. One soft mode can dominate that part in a cell.", "known_error": "These weren't themselves checked against measurements. In 356 oxide cells both constants were a median 2% above those of a method in VASP, whose static constant erred by about 25% against measured oxides. That one was 1.6 to 1.8 times too high for five of nine films with much La or Zr, and only 0.4 to 0.6 of the four highest measured constants, those of Nb₂O₅, SrTa₂O₆, LaLuO₃ and a bismuth borate.", "electronic_dielectric_constant": 4.22, "static_dielectric_constant": 17.0, "mean_born_charges_e": {"Al": 2.98, "Hf": 4.91, "O": -2.39}}, "run_times": ["r²SCAN+rVV10 relaxation, perturbation theory with a field and Allen–Feldman sums in our DFT code (102 atoms): 641 s on 16 vCPUs (AMD EPYC)."]}